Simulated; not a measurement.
{"formula": "PtHg", "space_group": "P4/mmm", "property": "relaxed structure and ground state", "method": {"name": "r²SCAN+D4", "program": "dft", "in_general": "The crystal is relaxed with density functional theory in a plane-wave PAW code, using r²SCAN+D4, with spin. That is r²SCAN, a meta-GGA functional, with the D4 correction for dispersion forces. DFT starts from a learned potential's guess (PET-MAD or PET-OMat) where that lies near the starting structure, and from the starting structure too where the guess goes far. A few collinear magnetic orders are tried wherever a moment survives, and the relaxation keeps the starting symmetry unless such an order lowers it. All this is at 0 K, for perfectly ordered crystals, without zero-point energy, spin–orbit coupling or a Hubbard U. D4 adds an attraction between pairs of atoms, whose strength goes by their elements, their numbers of neighbours and their estimated charges, and a term for triples. For many elements the pairs' strength can change abruptly with the number of neighbours, which put steps of up to 40 meV per atom in the energies of their measured crystals as we scaled the cells. Such steps turned up with Be, Na, Mg, K, Ca, Cr, Mn, Fe, Co, Ni, Rb, Sr, Tc, Ru, Pd, In, Sn, Cs, Ba, Eu, Re, Os, Tl and Pb, though seldom with some of them. Smaller ones, of up to about 7 meV per atom, also turned up with some of the other elements, most often Mo and W."}, "values": {"volume_Å3_per_atom": 17.41, "density_g_per_cm3": 18.86, "formation_energy_eV_per_atom": -0.03, "band_gap_eV": 0.0, "magnetic_order": "none"}, "structure": {"cell": {"a": 2.991, "c": 3.893}, "sites": [["Pt", "1a", 0, 0, 0], ["Hg", "1d", 0.5, 0.5, 0.5]], "relaxed_in": "r²SCAN+D4", "starting_structure": "a measured one from the Crystallography Open Database", "before_relaxation": {"space_group": "P4/mmm", "cell": {"a": 2.971, "c": 3.825}, "sites": [["Pt", "1a", 0, 0, 0], ["Hg", "1d", 0.5, 0.5, 0.5]]}}, "measured": ["Measured at an unlisted temperature: a = 2.971 Å and c = 3.825 Å (Monatshefte für Chemie 84, 692, 1953; COD 1523215). The relaxed volume is 3.1% larger."], "notes_on_the_results": {"notes": ["Relaxed PtHg: space group P4/mmm, 2 atoms in the primitive cell, 17.41 Å³ per atom, 18.86 g/cm³", "Neighbours: Pt has 8 Hg at 2.87 Å and 4 Pt at 2.99 Å [cuboctahedron]. Hg has 8 Pt at 2.87 Å and 4 Hg at 2.99 Å [cuboctahedron].", "Formation energy: −0.030 eV per atom, from fcc Pt (space group Fm-3m) and solid Hg (space group R-3m).", "Magnetism: no moments. No lower state came from starting with parallel spins.", "Band gap (r²SCAN+D4): none, so it is a metal. The density of states at the Fermi level, averaged over about 0.1 eV, is 0.24 per eV per atom."]}, "run_times": {"this_calculation": ["r²SCAN+D4 single point, 4 runs (2 atoms): from 3 s (1,536 k-points, light settings) to 6 s (1,536 k-points, spin-polarised, light settings) on 4 vCPUs (AMD EPYC), summing to 19 s.", "r²SCAN+D4 relaxation, 2 runs (2 atoms): 7 s (2,592 k-points, 6 steps) and 13 s (5,808 k-points, 7 steps) on 4 vCPUs (AMD EPYC).", "r²SCAN+D4 single point with band energies (2 atoms, 1,134 k-points, bands at 499 k-points): 7 s on 4 vCPUs (Intel Xeon).", "Together these used 3.1 vCPU-minutes."]}}